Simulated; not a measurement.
{"formula": "Li2Fe3SnO8", "space_group": "Cc", "property": "band gap", "method": {"name": "HSE06, without phonons or spin–orbit coupling, but for the values that name the coupling", "program": "dft", "known_error": "In our tests on 44 magnetic insulators of 3d metals, HSE06 missed the measured gap, mostly an edge of absorption, by 0.7 eV on average, and was usually too wide."}, "notes": ["The least direct gap is taken within one spin.", "HSE06 can hold up moments and open a false gap in a compound that is really a metal, as many with one d electron or a mixed valence are.", "That is with the moments along c, and is only an estimate, since a magnet's band edges may be other states in the two methods.", "Coordinates of k are in the reciprocal axes of the conventional cell.", "The remaining notes are on the crystal's structure and ground state.", "r²SCAN+U can choose the wrong magnetic order, or give one to a crystal that really has none."], "caution": "The crystal's structure or ground state is in some doubt; see the notes after the results.", "structure": {"cell": {"a": 5.966, "b": 10.189, "c": 9.651, "beta": 91.05}, "sites": [["Li", "4a", 0, 0.0032, 0], ["Li", "4a", 0.0012, 0.3344, 0.5982], ["Fe", "4a", 0.0046, 0.1691, 0.2811], ["Fe", "4a", 0.2471, 0.4163, 0.2775], ["Fe", "4a", 0.256, 0.0855, 0.7776], ["Sn", "4a", 0.0069, 0.3308, 0.0029], ["O", "4a", 0.0048, 0.3231, 0.3851], ["O", "4a", 0.0061, 0.1614, 0.8915], ["O", "4a", 0.2325, 0.2589, 0.1524], ["O", "4a", 0.2368, 0.0846, 0.3952], ["O", "4a", 0.2546, 0.4221, 0.8967], ["O", "4a", 0.2869, 0.2493, 0.6571], ["O", "4a", 0.4935, 0.0185, 0.6513], ["O", "4a", 0.4998, 0.4906, 0.6871]], "relaxed_in": "r²SCAN+U (U = 2.5 eV on Fe)", "starting_structure": "a calculated one from the Materials Project"}, "values": {"band_gap_eV": 1.23, "gap_type": "indirect", "valence_top_at": "zone-boundary point k = (0.5, 0.5, −0.5)", "conduction_bottom_at": "zone-boundary point k = (0, 1, 0)", "least_direct_gap_eV": 1.55, "least_direct_gap_at": "zone-boundary point k = (0.5, 0.5, −0.5)", "band_gap_with_spin_orbit_eV": 1.23, "sizes_of_the_largest_moments_within_atomic_spheres_μB": {"Fe": 4.03, "O": 0.24}}, "ground_state": {"method": "r²SCAN+U", "program": "dft", "energy_above_hull_meV_per_atom": 44, "band_gap_eV": 0.24, "band_gap_with_spin_orbit_eV": 0.24, "magnetic_order": "ferrimagnetic", "kind_of_order_is_decided_in_this_method": false}, "notes_on_the_results": {"notes": ["Both edges belong to the majority spin.", "Spin–orbit coupling doesn't change the gap in r²SCAN+U on this structure, and so is taken not to change HSE06's.", "The remaining notes are on the crystal's structure and ground state.", "The crystal's relaxation began in space group P6_3mc with 28 atoms in the primitive cell, and didn't keep that symmetry.", "Learned potentials relaxed some other structures of this formula and put them higher, and DFT didn't calculate them, so one may still be lower.", "The magnetic order is undecided, since the runs disagree on how the lowest states rank.", "Against the structure on which the magnetic orders were first compared, the lowest one's relaxation strains the crystal by up to 1.3% and shifts atoms by up to 0.11 Å."]}, "run_times": {"this_property": ["HSE06 single point with band energies, 2 runs (28 atoms, 24 k-points, spin-polarised): 2.7 min (bands at 6 k-points) and 3.6 min (bands at 7 k-points) on 16 vCPUs (Intel Xeon)."]}}